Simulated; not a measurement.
{"formula": "Sr5CaO6", "space_group": "C2/m", "property": "relaxed structure and formation energy", "method": {"name": "r²SCAN", "program": "dft", "known_error": "On oxides and halides in our tests, it missed measured formation enthalpies by 0.07 eV per atom and volumes by 1% on average. Its competing phases and elements may have used any of our builds. Put on one zero, their energies agreed within 0.13 meV per atom in nine of ten, but about one magnetic run in fifty ended in another state."}, "notes": ["A learned potential took the relaxation's first steps, and DFT finished it. No distortion of lower symmetry was looked for, except any that an order of spins or orbitals brings, so the crystal may be unstable against one.", "The hull is built from a list of measured and predicted phases of these elements, in the same method. Most of those were relaxed by a learned potential and then loosely by DFT, which in a few left the potential's cell as it was.", "A label such as Sr1 counts that element's sites, in the structure's order.", "The formation energy is relative to fcc Sr (ferromagnetic in r²SCAN, unlike the real metal; the moments lower that metal by about 8 meV per Sr atom), fcc Ca and O₂ molecules.", "Our list of phases has no other structure of this formula, so none was compared.", "The gap in r²SCAN is typically 20 to 30% too narrow, by our tests."], "structure": {"cell": {"a": 6.251, "b": 10.829, "c": 6.247, "beta": 109.48}, "sites": [["Sr", "2a", 0, 0, 0], ["Sr", "4g", 0, 0.3349, 0], ["Sr", "4h", 0, 0.1669, 0.5], ["Ca", "2d", 0, 0.5, 0.5], ["O", "4i", 0.2581, 0, 0.744], ["O", "8j", 0.2436, 0.3383, 0.7456]], "relaxed_in": "r²SCAN", "before_relaxation": {"source": "a calculated one from the Alexandria database", "space_group": "C2/m", "cell": {"a": 6.306, "b": 10.926, "c": 6.301, "beta": 109.47}, "sites": [["Sr", "2a", 0, 0, 0], ["Sr", "4g", 0, 0.335, 0], ["Sr", "4h", 0, 0.1669, 0.5], ["Ca", "2d", 0, 0.5, 0.5], ["O", "4i", 0.2579, 0, 0.7443], ["O", "8j", 0.2439, 0.3381, 0.7457]]}}, "values": {"formation_energy_eV_per_atom": -2.999, "energy_above_hull_meV_per_atom": 17, "cohesive_energy_eV_per_atom": 5.34, "band_gap_eV": 3.83, "gap_is_direct": false, "least_direct_gap_eV": 3.92, "density_g_per_cm3": 4.78, "volume_Å3_per_atom": 16.61, "magnetic_order": "none", "dimensions_of_bonding": 3, "is_polar": false, "nearest_neighbours_Å": {"Ca–O": 2.48, "Sr–O": 2.54}, "neighbours": {"Sr1": "6 O (4 at 2.54 and 2 at 2.62 Å) [SrO₆ octahedron]", "Sr2": "6 O (4 at 2.54 and 2 at 2.63 Å) [SrO₆ octahedron]", "Sr3": "6 O at 2.56 Å [SrO₆ octahedron]", "Ca": "6 O (2 at 2.48 and 4 at 2.49 Å) [CaO₆ octahedron]", "O1": "1 Ca at 2.48 Å and 5 Sr (2 at 2.54, 2 at 2.56 and 1 at 2.62 Å)", "O2": "1 Ca at 2.49 Å and 5 Sr (2 at 2.54, 2 at 2.56 and 1 at 2.63 Å)"}, "shortest_distances_of_other_pairs_Å": {"Sr–Sr": 3.58, "Sr–Ca": 3.6}, "lowest_mixture_of_other_formulas": [{"formula": "SrO", "space_group": "Fm-3m", "share_of_atoms": 0.833, "formation_energy_eV_per_atom": -2.976, "structure_is_from": "the Materials Project"}, {"formula": "CaO", "space_group": "Fm-3m", "share_of_atoms": 0.167, "formation_energy_eV_per_atom": -3.219, "structure_is_from": "the Materials Project"}], "energy_above_that_mixture_meV_per_atom": 17}, "notes_on_the_results": {"notes": ["Through their 6 O, Sr1 and Sr2 each share edges with 10 Sr and 2 Ca, and corners with 4 Sr (Sr–O–Sr 177°) and 2 Ca. Through its 6 O, Sr3 shares edges with 9 Sr and 3 Ca, and corners with 6 Sr (Sr–O–Sr 177°). Through its 6 O, Ca shares edges with 12 Sr, and corners with 6 Sr.", "The relaxed crystal is itself among the listed phases, one from Alexandria.", "No moments survive from a start with parallel spins.", "The band gap is indirect, from Γ to the zone-boundary point k = (0, 1, 0). The least direct gap lies at the zone-boundary point k = (0.5, 0.5, −0.5). Here k is in the reciprocal axes of the conventional cell."]}, "run_times": {"relaxation_and_ground_state": ["The learned potential PET-MAD, first guess at the structure, which DFT may not use (12 atoms): 9 s on 4 vCPUs (Intel Xeon).", "r²SCAN single point, 2 runs (12 atoms): 13 s (60 k-points, spin-polarised) and 46 s (192 k-points) on 4 vCPUs.", "r²SCAN relaxation (12 atoms, 60 k-points, 4 steps): 7 s on 16 vCPUs (AMD EPYC).", "r²SCAN single point with band energies (12 atoms, 60 k-points, bands at 118 k-points): 8 s on 16 vCPUs (AMD EPYC).", "r²SCAN single point with band energies, 2 runs (12 atoms, 60 k-points): 16 s (bands at 63 k-points) and 31 s (bands at 27 k-points) on 4 vCPUs.", "Together these used 12 vCPU-minutes."]}}